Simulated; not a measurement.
{"formula": "MgRuAs", "space_group": "Pnma", "property": "electric field gradients and quadrupole couplings", "method": {"name": "r²SCAN", "program": "dft", "known_error": "In our tests on 74 crystals, 83 quadrupole couplings of various elements lay typically 10% from the measured ones, and within 25% four times in five, though small ones can be far off."}, "notes": ["The gradients are for atoms at rest. Vzz is the tensor's principal value of largest size. A coupling is the size of eQVzz/h, for the isotope's tabulated quadrupole moment Q (Stone, IAEA, INDC(NDS)-0833, 2021)."], "caution": "Some of these results are doubtful; see the notes after them.", "structure": {"cell": {"a": 6.636, "b": 4.058, "c": 7.176}, "sites": [["Mg", "4c", 0.0157, 0.25, 0.1665], ["Ru", "4c", 0.1516, 0.25, 0.5424], ["As", "4c", 0.2904, 0.25, 0.8638]], "relaxed_in": "r²SCAN", "starting_structure": "a calculated one from the Alexandria database"}, "values": {"sites": {"Mg": {"Vzz_1e21_V_per_m2": -1.28, "asymmetry": 0.1, "isotope": "25Mg", "quadrupole_coupling_size_MHz": 6.17, "highest_NQR_line_MHz": 1.85}, "Ru": {"Vzz_1e21_V_per_m2": -2.7, "asymmetry": 0.54, "isotope": "101Ru", "quadrupole_coupling_size_MHz": 30.1, "highest_NQR_line_MHz": 8.59}, "As": {"Vzz_1e21_V_per_m2": 9.68, "asymmetry": 0.54, "Vzz_axis": "at 82° to its shortest bond (to Ru)", "isotope": "75As", "quadrupole_coupling_size_MHz": 72.8, "highest_NQR_line_MHz": 38.1}}}, "ground_state": {"method": "r²SCAN", "program": "dft", "energy_above_hull_meV_per_atom": 56, "magnetic_order": "none"}, "notes_on_the_results": {"notes": ["By Löwdin's projections, As's p orbital along the axis of Vzz holds 1.29 electrons, and the two across it 1.33 each on average. These counts move charge from anions to cations, so they compare only between sites with like neighbours, and to about 0.03 electron. In our tests an imbalance of under 0.2 electron followed the gradient poorly.", "At Mg and Ru, a coarser mesh of k-points may change the gradient by up to a quarter, or by 0.04 × 10²¹ V/m² where it is small."]}, "run_times": {"this_property": ["r²SCAN single point with electric field gradients (12 atoms, 924 k-points): 14 s on 16 vCPUs (AMD EPYC).", "r²SCAN single point with electric field gradients (12 atoms, 450 k-points): 28 s on 4 vCPUs (AMD EPYC).", "r²SCAN single point (12 atoms, 450 k-points): 45 s on 4 vCPUs (AMD EPYC).", "Together these used 8.6 vCPU-minutes."]}}